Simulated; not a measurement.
{"formula": "Cs4TlF5", "space_group": "I4", "property": "electric field gradients and quadrupole couplings", "method": {"name": "r²SCAN", "program": "dft", "known_error": "In our tests on 74 crystals, 83 quadrupole couplings of various elements lay typically 10% from the measured ones, and within 25% four times in five, though small ones can be far off."}, "notes": ["The gradients are for atoms at rest. Vzz is the tensor's principal value of largest size. A coupling is the size of eQVzz/h, for the isotope's tabulated quadrupole moment Q (Stone, IAEA, INDC(NDS)-0833, 2021). A site's number counts its element's sites in the structure's order.", "Spin–orbit coupling is left out, which can move the gradients at and beside Tl. In our tests it moved some heavy elements' by next to nothing, and Bi's in Bi₂Se₃ by over half.", "We haven't compared a gradient at Tl with measurement, so the known error doesn't cover it.", "The remaining notes are on the crystal's structure and ground state.", "Without spin–orbit coupling, the gap in r²SCAN of a halide of Tl or Pb is typically about 10% too narrow.", "With spin–orbit coupling a gap in r²SCAN is usually too narrow, so it needn't be nearer the real one than the gap without."], "values": {"sites": {"Cs": {"Vzz_1e21_V_per_m2": -3.91, "asymmetry": 0.72, "Vzz_axis": "at 44° to its shortest bond (to F)", "isotope": "133Cs", "quadrupole_coupling_size_MHz": 0.324, "highest_NQR_line_MHz": 0.066}, "Tl": {"Vzz_1e21_V_per_m2": -16.2, "asymmetry": 0.0}, "F1": {"Vzz_1e21_V_per_m2": 3.78, "asymmetry": 0.0}, "F2": {"Vzz_1e21_V_per_m2": 1.42, "asymmetry": 0.2}}}, "structure": {"cell": {"a": 9.288, "c": 6.036}, "sites": [["Cs", "8c", 0.0994, 0.2966, 0], ["Tl", "2a", 0, 0, 0.5167], ["F", "2a", 0, 0, 0.1236], ["F", "8c", 0.0939, 0.2889, 0.4974]], "relaxed_in": "r²SCAN", "starting_structure": "a calculated one from the Alexandria database"}, "ground_state": {"method": "r²SCAN", "program": "dft", "energy_above_hull_meV_per_atom": 12, "magnetic_order": "none"}, "run_times": {"this_property": ["r²SCAN single point with electric field gradients (10 atoms, 160 k-points): 21 s on 4 vCPUs (Intel Xeon)."]}}